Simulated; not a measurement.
{"formula": "NiPtCl6", "space_group": "P-31c", "property": "magnetic ordering temperature, exchange couplings and magnons", "method": {"name": "r²SCAN+U+rVV10 (U = 2.4 eV on Ni) fit to collinear orders' energies, with a classical Monte Carlo", "program": "The DFT code and UppASD 6.0.2", "known_error": "On oxides and fluorides with a U it was mostly too low, and came within a quarter of the measured ordering temperature for 7 of 9 in our first test but only 1 of 11 in a second, where it gave 0.1 to 2 times the measured one, and it was far too high for a ferromagnetic iodide."}, "notes": ["These values belong to the calculated collinear order, which may well not be the real one, and another order would have others.", "The couplings are from the energies of collinear orders, with the relaxed crystal held. 10 runs were made, in cells of up to 32 atoms. The k-meshes have 15 to 32 points.", "The model leaves out anisotropy, which can hold a collinear order against a small gain.", "The Curie–Weiss temperature is much rougher than an ordering temperature, and can have the wrong sign where couplings compete.", "A coupling's neighbours are the number of such pairs that an atom of its first site has, on average.", "With the same couplings, quantum spins S would have mean-field and Curie–Weiss temperatures (S + 1)/S times as large as these classical ones.", "With a U the couplings and magnons may still be too strong. Classical spins order too low, which can hide that in the temperature.", "The values leave out spin–orbit coupling.", "The remaining notes are on the crystal's structure and ground state.", "In our tests on five chlorides and bromides, the gap in r²SCAN with a U was up to 1.5 eV too narrow.", "r²SCAN+U+rVV10 can choose the wrong magnetic order, or give one to a crystal that really has none."], "caution": "Some of these results are doubtful; see the notes after them.", "structure": {"cell": {"a": 6.008, "c": 11.333}, "sites": [["Ni", "2a", 0, 0, 0.25], ["Pt", "2c", "1/3", "2/3", 0.25], ["Cl", "12i", 0.0217, 0.3425, 0.1323]], "relaxed_in": "r²SCAN+U+rVV10 (U = 2.4 eV on Ni)", "starting_structure": "a guess, made by putting other elements into another crystal's structure, and relaxing or resizing it with learned potentials"}, "values": {"neel_temperature_K": null, "mean_field_temperature_K": null, "curie_weiss_temperature_K": -5.5, "model_keeps_the_order": false, "magnon_bandwidth_meV": null, "mean_spins_with_what_they_induce_μB": {"Ni": 2.0}, "chief_couplings": [{"pair": "Ni–Ni", "distance_Å": 5.67, "neighbours": 2, "spins": "opposed", "J_meV": 0.02}, {"pair": "Ni–Ni", "distance_Å": 6.01, "neighbours": 6, "spins": "parallel", "J_meV": 0.0}, {"pair": "Ni–Ni", "distance_Å": 8.26, "neighbours": 6, "spins": "opposed", "J_meV": -0.24}]}, "ground_state": {"method": "r²SCAN+U+rVV10", "program": "dft", "energy_above_hull_meV_per_atom": 0, "magnetic_order": "antiferromagnetic"}, "notes_on_the_results": {"notes": ["They are fitted to E = −Σ J e·e over pairs of unit vectors, so a positive J favours parallel spins. There are 3 couplings, out to 8.3 Å, which take in those of longer bonds. The fit has no separate term for one bond within that reach, at 8.26 Å, so its coupling is either missing or taken in by others. The fit misses the energies by 0.00 meV per spin, where those energies span 1.4 meV per spin.", "All of one atom's couplings add up to: Ni +1.44 meV. In such a sum each counts as positive where it favours this order. In the model, parallel spins lie 1.4 meV per spin above this order, with the structure held.", "Cooled in UppASD, the model ends in a spiral or canted state, 0.02 meV per spin below this order. That gain is 2.5% of the cooled state's energy. In that state the Ni–Ni pairs at 5.67 Å that are opposed in this order have a mean cosine of +0.50, and the Ni–Ni pairs at 6.01 Å that are parallel in this order have a mean cosine of −0.50.", "In a classical Monte Carlo (UppASD) the cooled state orders at 4.2 K, against 5.7 K in mean field. Since that state isn't the collinear order that was calculated, neither of its temperatures is given as a value. The order's stiffness depends on distant couplings, which stand in for all longer ones, so the Monte Carlo's figure is rough."]}, "run_times": {"this_property": ["r²SCAN+U+rVV10 single point, 2 runs (16 atoms, 32 k-points, spin-polarised): 13 to 14 s each on 4 vCPUs (AMD EPYC).", "r²SCAN+U+rVV10 single point, 8 runs (32 atoms, spin-polarised): from 7 s (16 k-points) to 37 s (15 k-points) on 16 vCPUs, summing to 2.4 min.", "UppASD, classical Heisenberg Monte Carlo temperature scan with the model's ground state (2 spins and 14 couplings per cell, supercells of some thousands of spins): 21 s on 16 vCPUs (AMD EPYC).", "Together these used 46 vCPU-minutes."]}}